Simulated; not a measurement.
{"series": "Loss of an alkene from NHiPr in M(NHiPr)(NMe2)3, in the gas", "what_changes": "the central atom, M", "about": "These values are gathered from the members' own records, and the series may have further members that aren't given here. A pair of members is compared in the methods that have both. The methods disagree on it if two put it in opposite orders, each by more than any stated margin, and it's otherwise too close to tell if one is within that margin. Signs are counted likewise. A percentage is null where the mean size is within the margin. Agreement between methods doesn't show that they're right.", "quantities": [{"quantity": "the reaction's enthalpy at 298 K, in kJ/mol", "methods_and_checks": ["Single points, in Gaussian bases, on PBE0-D3(BJ) structures, with shared vibrational and spin–orbit terms. CCSD(T) is in a triple-zeta basis, with MP2's correction to quadruple zeta. A member may never have been made. The check that follows covers only the members that are marked as within it. On 16 measured enthalpies of reductive elimination (of H2, CH4, SiH4 or a halogen, mostly from groups 13 and 14), ωB97M-V is off by a mean of 11 kJ/mol (3.7%), and passes the marks that were set beforehand."], "members": [{"member": "Zr(NHiPr)(NMe2)3", "ωB97M-V": 69.5, "PBE0-D3(BJ)": 80.6, "r²SCAN-D4": 71.7, "ωB97M(2)": 72.7, "CCSD(T)": 70.0}, {"member": "Hf(NHiPr)(NMe2)3", "ωB97M-V": 69.3, "PBE0-D3(BJ)": 79.3, "r²SCAN-D4": 70.5, "ωB97M(2)": 73.2, "CCSD(T)": 68.8}, {"member": "Si(NHiPr)(NMe2)3", "ωB97M-V": 71.6, "PBE0-D3(BJ)": 80.6, "r²SCAN-D4": 71.7, "ωB97M(2)": 72.9, "CCSD(T)": 68.8}], "agreement": {"margin": 4.0, "all methods": {"on_each_member's_sign": {"agree": 3, "disagree": 0}, "on_each_pair's_order": {"agree": 0, "disagree": 0, "too_close_to_tell": 3}}, "PBE0-D3(BJ) against ωB97M-V": {"on_each_member's_sign": {"agree": 3, "disagree": 0}, "on_each_pair's_order": {"agree": 0, "disagree": 0, "too_close_to_tell": 3}, "mean_difference": 10.0, "mean_absolute_difference_as_percent_of_the_mean_size": 14.3, "mean_absolute_difference_in_changes_between_members_as_percent_of_their_mean_size": null}, "r²SCAN-D4 against ωB97M-V": {"on_each_member's_sign": {"agree": 3, "disagree": 0}, "on_each_pair's_order": {"agree": 0, "disagree": 0, "too_close_to_tell": 3}, "mean_difference": 1.17, "mean_absolute_difference_as_percent_of_the_mean_size": 1.7, "mean_absolute_difference_in_changes_between_members_as_percent_of_their_mean_size": null}, "ωB97M(2) against ωB97M-V": {"on_each_member's_sign": {"agree": 3, "disagree": 0}, "on_each_pair's_order": {"agree": 0, "disagree": 0, "too_close_to_tell": 3}, "mean_difference": 2.8, "mean_absolute_difference_as_percent_of_the_mean_size": 4.0, "mean_absolute_difference_in_changes_between_members_as_percent_of_their_mean_size": null}, "CCSD(T) against ωB97M-V": {"on_each_member's_sign": {"agree": 3, "disagree": 0}, "on_each_pair's_order": {"agree": 0, "disagree": 0, "too_close_to_tell": 3}, "mean_difference": -0.933, "mean_absolute_difference_as_percent_of_the_mean_size": 1.8, "mean_absolute_difference_in_changes_between_members_as_percent_of_their_mean_size": null}}}, {"quantity": "the saddle point's enthalpy over the separate reactants at 298 K, in kJ/mol", "methods_and_checks": ["Single points, in Gaussian bases, on PBE0-D3(BJ) structures, with shared vibrational and spin–orbit terms. CCSD(T) is in a triple-zeta basis, with MP2's correction to quadruple zeta. A member may never have been made. The check that follows covers only the members that are marked as within it. A check on 9 measured activation energies (of β-hydride elimination from alkyls of B, Al and Ga, and of the decay of SiH4, Si2H6 and GeH4) missed its marks, as only 5 gave a saddle in PBE0. With ωB97M-V added for such saddles, 9 of the same cases give one, and ωB97M-V is off by a mean of 10 kJ/mol (6.3%), and most on Si2H6, whose saddle lies under its products. Its changes between like molecules are 83% off, and too few are clear for a verdict."], "members": [{"member": "Zr(NHiPr)(NMe2)3", "ωB97M-V": 281.0, "PBE0-D3(BJ)": 271.5, "r²SCAN-D4": 266.5, "ωB97M(2)": 281.9, "CCSD(T)": 279.7}, {"member": "Hf(NHiPr)(NMe2)3", "ωB97M-V": 287.6, "PBE0-D3(BJ)": 277.4, "r²SCAN-D4": 274.8, "ωB97M(2)": 289.3, "CCSD(T)": 288.5}, {"member": "Si(NHiPr)(NMe2)3", "ωB97M-V": 292.0, "PBE0-D3(BJ)": 288.3, "r²SCAN-D4": 284.2, "ωB97M(2)": 293.7, "CCSD(T)": 292.6}], "agreement": {"margin": 4.0, "all methods": {"on_each_member's_sign": {"agree": 3, "disagree": 0}, "on_each_pair's_order": {"agree": 3, "disagree": 0}}, "PBE0-D3(BJ) against ωB97M-V": {"on_each_member's_sign": {"agree": 3, "disagree": 0}, "on_each_pair's_order": {"agree": 3, "disagree": 0}, "mean_difference": -7.8, "mean_absolute_difference_as_percent_of_the_mean_size": 2.7, "mean_absolute_difference_in_changes_between_members_as_percent_of_their_mean_size": 59.1}, "r²SCAN-D4 against ωB97M-V": {"on_each_member's_sign": {"agree": 3, "disagree": 0}, "on_each_pair's_order": {"agree": 3, "disagree": 0}, "mean_difference": -11.7, "mean_absolute_difference_as_percent_of_the_mean_size": 4.1, "mean_absolute_difference_in_changes_between_members_as_percent_of_their_mean_size": 60.9}, "ωB97M(2) against ωB97M-V": {"on_each_member's_sign": {"agree": 3, "disagree": 0}, "on_each_pair's_order": {"agree": 3, "disagree": 0}, "mean_difference": 1.43, "mean_absolute_difference_as_percent_of_the_mean_size": 0.5, "mean_absolute_difference_in_changes_between_members_as_percent_of_their_mean_size": 7.3}, "CCSD(T) against ωB97M-V": {"on_each_member's_sign": {"agree": 3, "disagree": 0}, "on_each_pair's_order": {"agree": 3, "disagree": 0}, "mean_difference": 0.0667, "mean_absolute_difference_as_percent_of_the_mean_size": 0.3, "mean_absolute_difference_in_changes_between_members_as_percent_of_their_mean_size": 20.0}}}]}